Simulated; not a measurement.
{"formula": "Sc2PdAl6", "space_group": "P-3m1", "property": "relaxed structure and formation energy", "method": {"name": "r²SCAN", "program": "dft", "known_error": "On alloys and other crystals with few anions or none in our tests, it missed measured formation enthalpies by 0.05 eV per atom and volumes by 1.5% on average. Its competing phases and elements may have used any of our builds. Put on one zero, their energies agreed within 0.13 meV per atom in nine of ten, but about one magnetic run in fifty ended in another state."}, "notes": ["A learned potential took the relaxation's first steps, and DFT finished it. No distortion of lower symmetry was looked for, except any that an order of spins or orbitals brings, so the crystal may be unstable against one.", "The hull is built from a list of measured and predicted phases of these elements, in the same method. Most of those were relaxed by a learned potential and then loosely by DFT, which in a few left the potential's cell as it was.", "In our tests the cohesive energies of 22 transition metals missed by 0.4 eV per atom on average, and a compound carries its elements' errors in proportion.", "The states at the Fermi level are averaged over about 0.1 eV.", "The formation energy is relative to hcp Sc (ferromagnetic in r²SCAN, unlike the real metal; the moments lower that metal by about 40 meV per Sc atom), fcc Pd (ferromagnetic in r²SCAN, unlike the real metal; the moments lower that metal by about 10 meV per Pd atom) and fcc Al.", "Our list of phases has no other structure of this formula, so none was compared."], "values": {"formation_energy_eV_per_atom": -0.515, "energy_above_hull_meV_per_atom": 94, "cohesive_energy_eV_per_atom": 4.26, "band_gap_eV": 0.0, "states_at_fermi_level_per_eV_per_atom": 0.46, "unenhanced_sommerfeld_coefficient_mJ_per_K2_per_mol_of_atoms": 1.08, "density_g_per_cm3": 3.76, "volume_Å3_per_atom": 17.56, "magnetic_order": "none", "dimensions_of_bonding": 3, "is_polar": false, "nearest_neighbours_Å": {"Pd–Al": 2.5, "Sc–Al": 3.01}, "neighbours": {"Sc": "12 Al (3 at 3.01, 6 at 3.02 and 3 at 3.61 Å), 3 Pd at 3.31 Å and 3 Sc at 3.54 Å", "Pd": "6 Al at 2.50 Å and 6 Sc at 3.31 Å [icosahedron]", "Al": "1 Pd at 2.50 Å, 6 Al (2 at 2.69, 2 at 2.70 and 2 at 2.90 Å) and 4 Sc (1 at 3.01, 2 at 3.02 and 1 at 3.61 Å)"}, "lowest_mixture_of_other_formulas": [{"formula": "ScAl3", "space_group": "Pm-3m", "share_of_atoms": 0.55, "formation_energy_eV_per_atom": -0.481, "structure_is_from": "the Materials Project"}, {"formula": "ScPdAl2", "space_group": "Cmcm", "share_of_atoms": 0.254, "formation_energy_eV_per_atom": -0.809, "structure_is_by_analogy": true}, {"formula": "Sc4Pd9Al24", "space_group": "P-1", "share_of_atoms": 0.196, "formation_energy_eV_per_atom": -0.713, "structure_is_by_analogy": true}], "energy_above_that_mixture_meV_per_atom": 94}, "structure": {"cell": {"a": 5.596, "c": 5.829}, "sites": [["Sc", "2d", "1/3", "2/3", 0.1236], ["Pd", "1a", 0, 0, 0], ["Al", "6i", 0.173, 0.827, 0.6816]], "relaxed_in": "r²SCAN", "before_relaxation": {"source": "a calculated one from the Alexandria database", "space_group": "P-3m1", "cell": {"a": 5.633, "c": 5.839}, "sites": [["Sc", "2d", "1/3", "2/3", 0.1245], ["Pd", "1a", 0, 0, 0], ["Al", "6i", 0.1738, 0.8262, 0.6822]]}}, "notes_on_the_results": {"notes": ["No lower state came from starting with parallel or opposed spins."]}, "run_times": {"relaxation_and_ground_state": ["The learned potential PET-MAD, first guess at the structure, which DFT may not use (9 atoms): 17 s on 4 vCPUs (AMD EPYC).", "r²SCAN single point, 7 runs (9 atoms): from 7 s (288 k-points, light settings) to 19 s (288 k-points, spin-polarised, light settings) on 4 vCPUs (Intel Xeon), summing to 97 s.", "r²SCAN single point, 4 runs (18 atoms, 144 k-points, spin-polarised, light settings): 5 to 10 s each on 16 vCPUs (AMD EPYC), summing to 32 s.", "r²SCAN relaxation (9 atoms, 336 k-points, 5 steps): 5 s on 16 vCPUs (AMD EPYC).", "r²SCAN single point with band energies (9 atoms, 336 k-points, bands at 189 k-points): 9 s on 16 vCPUs (Intel Xeon).", "Together these used 20 vCPU-minutes."]}}